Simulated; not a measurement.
{"formula": "LaZn3As3", "space_group": "Pnma", "property": "point defect", "of": {"defect": "Zn on As's site", "site": ["As", "4c", 0.138, 0.25, 0.5664]}, "method": {"name": "HSE06 supercell at one k-point, with the atoms held where r²SCAN left them after a search in PBEsol, and corrected for its size", "program": "VASP 6.6.1, with our DFT code for the band gap and the permittivities, our DFT code for the step to the valence-band top, and pydefect 0.10.1 for the correction", "known_error": "This sort of defect wasn't checked systematically, but donors' levels deeper than 0.1 eV were 0.3 eV from measured ones on average, and anion vacancies' 0.5 eV. Any check of this hybrid's levels against measurement, here or in the notes, used r²SCAN's step from the supercell's highest filled level to the valence-band top. None was repeated with the hybrid's own step, which is used here. That step is calculated in our DFT code, and is taken to be the same in VASP."}, "notes": ["Charges from +3 to −3 were calculated, in a supercell of 84 atoms whose images lie 11.6 Å apart. There, at one mean-value k-point, away from Γ, VASP relaxed 24 defect structures with PBEsol, and then, with r²SCAN, the best at each charge that the defect held. A relaxation stops, often at its first step in the second functional, once it is predicted to gain under 4 meV more in the first or 8 meV in the second, and that gain is counted. One that runs out of steps may have up to 50 meV left. The size correction (after Kumagai and Oba) uses a static permittivity of 23 to 32 by axis, from our DFT code's perturbation theory with r²SCAN. That functional gives this crystal a direct gap of only 0.50 eV, so the permittivity is a rough one, from a coarse k-mesh that avoids the points of high symmetry. Of three sites it is on the one that is lowest at a charge of −3, by 0.17 and 0.71 eV in PBEsol. Its other charges were started only there, and on another site its levels may differ.", "Only the nearest neighbours are listed, so longer bonds may be left out."], "caution": "Some of these results are doubtful; see the notes after them.", "values": {"host_band_gap_eV": 0.44, "stable_charges": [1, 0], "transition_levels": [{"charges": "+1/0", "above_valence_band_eV": 0.41, "below_conduction_band_eV": 0.03}]}, "structure": {"cell": {"a": 12.613, "b": 4.1, "c": 11.563}, "sites": [["La", "4c", 0.1622, 0.25, 0.0602], ["Zn", "4c", 0.0511, 0.25, 0.7655], ["Zn", "4c", 0.2211, 0.25, 0.3485], ["Zn", "4c", 0.4339, 0.25, 0.9643], ["As", "4c", 0.138, 0.25, 0.5664], ["As", "4c", 0.3543, 0.25, 0.7634], ["As", "4c", 0.4139, 0.25, 0.382]], "relaxed_in": "r²SCAN", "starting_structure": "a measured one from the Crystallography Open Database"}, "ground_state": {"method": "r²SCAN", "program": "our DFT code", "energy_above_hull_meV_per_atom": 0, "magnetic_order": "none"}, "notes_on_the_results": {"notes": ["VASP then ran HSE06 on five of the defect's structures and on the perfect cell, with the atoms held. Those are the states that were stable in r²SCAN or might become so, and the hybrid hasn't tested any other charge. The valence-band top is the perfect cell's highest level, moved by HSE06's own step from its k-point to the true top, and the gap of 0.4 eV is HSE06's by our DFT code. The step from the perfect cell's highest filled level to the valence-band top is 0.22 eV, by two HSE06 runs in our DFT code on r²SCAN's structures: the perfect supercell at its one k-point, and the crystal's own cell on a k-mesh. Having only one k-point shifts that level, usually downwards through the exact exchange, and counting the step from it cancels that error.", "As the Fermi level rises through the gap, the defect's charge goes from +1 to 0. (+1/0) lies 0.41 eV above the valence-band top and 0.03 eV below the conduction-band bottom. No negative state was found to be stable in the gap (though the crossing (0/−1) lies only 0.12 eV inside the conduction band).", "Counting from the valence-band top, the study from r²SCAN's energies, in the same gap, has (+1/0) at 0.35 eV.", "At a charge of 0, with one unpaired electron and 46% of the atoms' spin on three Zn and one La, it has 5 Zn at 2.53 to 2.59 Å, 1 As at 2.77 Å and 2 La at 3.28 Å, where As had 5 Zn at 2.53 to 2.73 Å and 2 La at 3.25 Å, and lies 0.3 Å off the site. At a charge of +1, it has 5 Zn at 2.52 to 2.77 Å, 1 As at 2.78 Å and 2 La at 3.32 to 3.39 Å, where As had 5 Zn at 2.53 to 2.73 Å and 2 La at 3.25 Å, and lies 0.3 Å off the site.", "Much of the conduction-band bottom lies on La, whose 4f levels r²SCAN misplaces, so the defect's levels are less sure than usual. Not every starting structure settled in the search for a distortion that traps an electron at a charge of +1, so a lower state at a charge of 0 may have been missed.", "Another form of this crystal is 3 meV per atom lower, so this one may be unstable to a distortion that this supercell can't hold.", "The remaining notes are on the crystal's structure and ground state.", "In r²SCAN, a gap as narrow as this crystal's is often half the real one, or less."]}, "run_times": {"this_property": ["Our DFT code, r²SCAN single point (28 atoms, 20 k-points): 16 s on 4 vCPUs (Intel Xeon 6975P-C).", "Our DFT code, HSE06 single point with band energies (28 atoms, 24 k-points, bands at 1 k-point): 7.1 min on 32 vCPUs (Intel Xeon).", "Our DFT code, r²SCAN single point with band energies (28 atoms, 32 k-points, bands at 4 k-points): 42 s on 4 vCPUs (Intel Xeon).", "Our DFT code, r²SCAN DFPT permittivity and Born charges with their ground state (28 atoms, 12 k-points): 12 min on 16 vCPUs (Intel Xeon).", "Our DFT code, r²SCAN DFPT Γ-point phonons with their ground state (28 atoms, 12 k-points): 39 min on 16 vCPUs (Intel Xeon).", "pydefect, finite-size charge corrections, 31 runs: 2 to 3 s each on 4 vCPUs, summing to 68 s.", "Our DFT code, HSE06 single point of the perfect supercell for the step to the valence-band top (84 atoms, 1 k-point): 63 s on 16 vCPUs (Intel Xeon).", "Our DFT code, HSE06 single point with band edges for the step to the valence-band top (28 atoms, 36 k-points): 67 s on 16 vCPUs (Intel Xeon).", "Its runs, timed or not, include those on the perfect crystal, and the semilocal search for the defect's structures."]}}